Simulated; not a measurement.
{"fragment": "CCC", "formula": "C3", "face": "γ-TiAl(110)", "about": "Part of a survey of atoms and small clusters of C, B, Si and P, some with N or O, which a precursor or co-reactant might leave in the thermal atomic layer deposition of TiAl on itself. The slab was cut from the crystal at rev-vdW-DF2's lattice (a = 2.808, c = 4.064 Å), and is 8.4 Å thick, with its lowest 57% of atoms held and Al outermost. Its indices are those of the usual four-atom cell, whose a is √2 times that one. In rev-vdW-DF2 it had the lowest surface energy, by only 1 to 3%, of 8 endings of 5 low-index faces that aren't polar, each in its smallest cell, at chemical potentials midway between those of the film's equilibria with its two neighbouring solids. In rev-vdW-DF2's tests of this slab with Cl, CO and an adatom, a finer k-mesh than the energies' moved an energy of adsorption by up to 0.02 eV (1.3%), a wider cell (where the site was the same) by 0.02 eV (1.4%), and more held layers by 0.09 eV (6.0%), where the percentages are of those energies' mean size. The film is taken to be this form of the crystal, though it may grow in another, or be amorphous. The clean slab has no moment in rev-vdW-DF2, but r²SCAN+rVV10 has a magnetic state that is 5 meV an atom lower, which isn't used.", "method": "Plane-wave PAW DFT. rev-vdW-DF2 made the structures and vibrations, from starts that learned potentials proposed, and r²SCAN+rVV10, optB88-vdW and RPBE are single points on those structures. optB88-vdW is close kin to rev-vdW-DF2, so their agreement shows little, and RPBE has no dispersion, so it binds large fragments too weakly. A star marks what is adsorbed. Each fragment is alone in its cell on a clean face, where a film that grows is crowded and rough. Energies are electronic, with no zero-point energy unless they say so. The slab is Al48Ti36, with its lowest 48 atoms held, in a cell of 1.37 nm² by 22.5 Å, with a dipole correction. Its k-mesh is 2×2 shifted for structures and 3×3 for energies, which are extrapolated from a Gaussian smearing of 0.2 eV. Each energy had a search for lower electronic states. rev-vdW-DF2's also tested for a magnet, and the other methods have spin only where it found one. Free molecules and solids were relaxed in rev-vdW-DF2 too, in cells and meshes of their own, and each method has one cutoff for them and the slab. Atoms count as bonded within 1.22 times the sum of their covalent radii plus 0.1 Å, and hollows of different stacking aren't told apart. Wavenumbers are with the slab held still, so by the reduced mass the stretch of a bond to one of its atoms is too low, by up to about half where that atom is much the lighter.", "search": "The learned potential PET-MAD relaxed 112 starts, which were made by docking it at random sites. It then tried 64 changes to the lowest. Another learned potential relaxed 144 more starts. DFT relaxed 2 of the proposed structures.", "known_errors": ["Against 9 binding energies of H, O and small molecules on Ru, Rh and Ir, derived from measurements, the mean absolute error was 0.33 eV (29% of the mean size) in rev-vdW-DF2, 0.49 (43%) in r²SCAN+rVV10, 0.33 (29%) in optB88-vdW and 0.29 (25%) in RPBE. In rev-vdW-DF2, all of them were too strong. RPBE's error is mostly that of NH₃ and two alkanes, which it binds too weakly or not at all. In rev-vdW-DF2, 7 differences between them of over 0.2 eV (0.61 on average) were 25% off, and 100% had the right sign. So rev-vdW-DF2 missed our pass mark (0.2 eV and 25%, with differences under 50% off and 85% right in sign). Trends between faces are barely tested. No measured case had a halogen, a precursor or a large ligand, or was on Mo or a compound.", "No measured case had B, Si, P, a bare cluster or a C–C scission, and the error in an energy of formation grows with each atom.", "A random 75 early fragments were searched again, about three times as hard and from another seed. In rev-vdW-DF2 that found a state over 0.1 eV lower (3% of a mean formation energy) in 6 of them, by at most 0.8 eV. The larger ones among them had had about 50 to 65 starts on PET-MAD, where later ones have 112."], "first_starts_that_became_something_else_on_PET-MAD": {"cyclo[CCC]*": 7}, "formation_energy_eV": {"reaction": "3 CH4(g) → CCC* + 6 H2(g)", "rev-vdW-DF2": 3.64, "r²SCAN+rVV10": 4.12, "optB88-vdW": 3.62, "RPBE": 4.69, "range": "1.07 eV, 27% of their mean size (0.50 eV without RPBE)", "signs": "agree"}, "formation_energy_per_atom_eV": {"rev-vdW-DF2": 1.21, "r²SCAN+rVV10": 1.37, "optB88-vdW": 1.21, "RPBE": 1.56}, "in_rev-vdW-DF2": {"bonded": "C to 2 Al and 2 Ti (×2); C to 2 Al and 1 Ti", "bonds_to_the_slab_Å": {"C1–Ti(s)": [2.1, 2.21], "C1–Al(s)": [2.1, 2.1], "C2–Ti(s)": [2.17], "C2–Al(s)": [2.25, 2.25], "C3–Ti(s)": [2.1, 2.21], "C3–Al(s)": [2.1, 2.1]}, "own_bonds_Å": {"C1–C2": 1.4, "C2–C3": 1.4}, "bader_charge_e": -3.83, "bader_charges_e": {"C1": -1.49, "C2": -0.84, "C3": -1.49}, "work_function_eV": {"clean": 4.29, "with_it": 4.24}, "d_band_centre_of_the_bonded_atoms_when_clean_eV": 1.13, "largest_move_of_a_slab_atom_Å": 0.21, "wavenumbers_cm-1": "275 356 397 445 487 494 536 977 1309", "poses_and_their_eV_above_it_on_the_structures_mesh": [["C to 2 Al and 2 Ti (×2); C to 2 Al and 1 Ti", 0.0], ["C to 2 Al and 2 Ti (×2); C to 1 Ti", 0.01]], "structure_Å": "C1 0.00 0.00 0.26; C2 -0.42 1.30 0.60; C3 0.00 2.59 0.26; Ti(s) 0.00 1.29 -1.53; Ti(s) -0.02 -1.50 -1.21; Al(s) 2.09 -0.15 0.10; Al(s) -2.09 -0.13 0.11; Al(s) -2.09 2.73 0.11; Ti(s) 0.02 4.08 -1.21; Al(s) 2.10 2.73 0.10"}, "run_times": ["a search for a fragment's poses with the learned potential PET-MAD (87 atoms): 651 s on 16 vCPUs (Intel Xeon).", "relaxations with a learned potential, and not DFT (87 atoms): 6 s on one shared H100.", "rev-vdW-DF2 relaxation of a slab, 3 runs (84 to 87 atoms): 24 to 55 s each on 16 vCPUs (AMD EPYC).", "rev-vdW-DF2 single point on a slab, with a search for lower electronic states, 4 runs (84 to 87 atoms): 16 to 413 s each on 16 vCPUs (AMD EPYC, Intel Xeon).", "r²SCAN+rVV10 single point on a slab, with a search for lower electronic states, 2 runs (84 to 87 atoms): 80 to 119 s each on 16 vCPUs (AMD EPYC).", "optB88-vdW single point on a slab, with a search for lower electronic states, 2 runs (84 to 87 atoms): 35 to 42 s each on 16 vCPUs (AMD EPYC).", "RPBE single point on a slab, with a search for lower electronic states, 2 runs (84 to 87 atoms): 23 to 34 s each on 16 vCPUs (AMD EPYC).", "rev-vdW-DF2 force constants of an adsorbate by finite differences in the DFT code (87 atoms): 253 s on 16 vCPUs (AMD EPYC)."]}